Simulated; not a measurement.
{"formula": "KCdCrF6", "space_group": "P-31c", "property": "orbital make-up of the electronic states", "method": {"name": "r²SCAN+U (U = 1 eV on Cr), with Löwdin's projections of the states", "program": "our DFT code", "known_error": "In our tests on eleven compounds of Cr to Ni, VASP's U, which acts on other orbitals than our DFT code's, gave the d states 1 to 9 points more of the valence edge, in one made the lowest empty state another band's, and moved the d states' centre up by up to 0.4 eV and the anion's p down by up to 0.6 in the five where those were compared, while another choice of orbitals often changes a share by 10 to 60% of itself."}, "notes": ["Our DFT code projects the states on free atoms' orbitals, made orthogonal by Löwdin's method, and our own script averages over energy, so counts and shares are approximate.", "A shell's centre is the mean energy of the middle 80% of its filled states, over all its element's atoms, and its marks are the means around their 10% and 90% points. Its count includes its share of the bonds, so a formally empty shell has one too.", "What a shell has below the lowest energy that is counted, as in the 2s bands of N, O and F, is left out, so its count can be short.", "In our tests against measurement (in arXiv:1505.05245 and arXiv:2007.11150), r²SCAN put the d states of Zn and Cd 1.6 to 3.2 eV too high.", "Energies are from the valence-band top, and states are counted down to −12 eV, or −17 for K 3p and Cd 4d. A shell may have gaps between its marks, so its centre is a mean and needn't be a level. Weight in a distant band can pull a mark far out, and the centre too.", "The U lowers the filled states of the shell that it acts on and raises the empty ones, so these figures depend on its size.", "The shares of the highest filled and the lowest empty state are means over any states that are degenerate with them. Those within 0.3 eV can differ, since a flatter band nearby can outweigh that state.", "The rest of the states lies in shells that aren't named, such as most elements' outer s, or in no orbital, as between the atoms. At the lowest empty state it is so large that the named shells are a poor description. Most metals' empty p shells aren't projected on, so their neighbours' counts and shares take in part of that weight.", "The remaining notes are on the crystal's structure and ground state.", "In our tests on five chlorides and bromides, the gap in r²SCAN with a U was up to 1.5 eV too narrow. We have tested no fluoride, whose gap may be several eV too narrow.", "r²SCAN+U can choose the wrong magnetic order, or give one to a crystal that really has none."], "caution": "The crystal's structure or ground state is in some doubt; see the notes after the results.", "values": {"filled_shells": {"K 3p": {"electrons_per_atom": 6.0, "centre_eV": -10.9, "lower_mark_eV": -10.9, "upper_mark_eV": -10.9}, "Cd 4d": {"electrons_per_atom": 10.0, "centre_eV": -6.4, "lower_mark_eV": -6.8, "upper_mark_eV": -3.8}, "Cr 3d": {"electrons_per_atom": 3.8, "centre_eV": -1.89, "lower_mark_eV": -4.8, "upper_mark_eV": 0.0}, "F 2p": {"electrons_per_atom": 5.7, "centre_eV": -3.4, "lower_mark_eV": -5.0, "upper_mark_eV": -2.2}}, "shares_within_0.3_eV_of_the_valence_band_top_percent": {"Cr 3d": 69, "F 2p": 26, "the rest": 4}, "shares_within_0.3_eV_of_the_conduction_band_bottom_percent": {"Cr 3d": 69, "F 2p": 19, "the rest": 12}, "shares_of_the_highest_filled_state_percent": {"Cr 3d": 68, "F 2p": 29, "the rest": 3}, "shares_of_the_lowest_empty_state_percent": {"Cr 3d": 6, "F 2p": 5, "the rest": 89}, "other_spins_edge_below_the_valence_band_top_eV": 1.87, "other_spins_edge_above_the_conduction_band_bottom_eV": 0.01, "top_and_bottom_have_opposite_spins": true}, "structure": {"cell": {"a": 5.608, "c": 10.87}, "sites": [["K", "2b", 0, 0, 0], ["Cd", "2c", "1/3", "2/3", 0.25], ["Cr", "2d", "2/3", "1/3", 0.25], ["F", "12i", 0.0422, 0.3916, 0.651]], "relaxed_in": "r²SCAN+U (U = 1 eV on Cr)", "starting_structure": "a calculated one from the Alexandria database"}, "ground_state": {"method": "r²SCAN+U", "program": "our DFT code", "energy_above_hull_meV_per_atom": 24, "magnetic_order": "ferromagnetic", "kind_of_order_is_decided_in_this_method": false}, "notes_on_the_results": {"notes": ["The highest energy at which K 3p holds most of the states is −10.82 eV, and the next band begins 3.95 eV above that.", "The remaining notes are on the crystal's structure and ground state.", "The magnetic order is undecided, since the lowest states are too close to rank with confidence."]}, "run_times": {"this_property": ["Our DFT code, r²SCAN+U single point with density of states (18 atoms, 75 k-points, 720-point k-mesh for the density of states, spin-polarised): 36 s on 16 vCPUs (AMD EPYC)."]}}